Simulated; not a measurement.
{"formula": "Ni2MnSnO6", "space_group": "R3", "property": "lattice thermal conductivity", "of": {"temperature_K": 300}, "method": {"name": "the phonons' Boltzmann equation with three-phonon, four-phonon and isotope scattering but none by spins, and wave-like tunnelling between branches, on forces from r²SCAN+U", "program": "The DFT code, phono3py 4.13 and FourPhonon 1.3, with our own scripts for the force constants", "known_error": "In our test of r²SCAN near 300 K on 44 crystals that are bonded in three dimensions, it lay typically 13% above single crystals' measured values and 50% above polycrystals', and one in ten was off by a factor of 2. None of those was a metal or a magnet, or held hydrogen."}, "notes": ["The conductivity is a mean over directions, for the perfect lattice as it is at 0 K, whether or not that survives to this temperature.", "The force constants were fitted to the forces in 142 randomly displaced supercells, with Born charges found by perturbation theory with PBEsol+U, on the crystal as relaxed in that, with a U of 3.9 eV on Mn and 6.2 eV on Ni.", "The forces are those of the ferrimagnetic state that was calculated, at 0 K. Heat that the spins carry is left out, and so is their scattering of phonons. That scattering would lower the lattice's part, above all where the spins are disordered. In our test at 300 K, MnF₂, MnO and MnTe, and NiO and Fe₂O₃ with a U, came out at 0.7 to 1.4 times their measured conductivities, but Cr₂O₃ at 3.4 times.", "The strongest bonds set the cubic forces' share, which says little of a loosely held atom.", "The carriers' medians are weighted by the heat that each mode carries, and that of the free path needn't be the product of the other two. These medians follow whichever modes still carry the heat, so more scattering can raise them.", "Branches are counted from the lowest at each wavevector.", "The phonons' mesh has 1,089 wavevectors, and a listed mode's share of the heat is that of all its equivalent wavevectors together. The modes nearest Γ also stand for the longer waves that the mesh misses, so their shares, and those of the lowest frequencies, depend on the mesh.", "Tunnelling between branches is in the conductivity, and is left out of the shares of the heat and of the medians.", "The grains' walls are taken to scatter every phonon. The values by axis within one grain include tunnelling.", "The crystal is taken as perfectly ordered, and any mixing of its elements on one kind of site, as in a solid solution, would usually lower the conductivity, and greatly if their masses differ widely.", "An element's sites are numbered in the order in which the structure lists them.", "The heat capacity and the diffusivity too are the vibrations' alone.", "Wavevectors q are in the reciprocal axes of the conventional cell.", "The values leave out spin–orbit coupling.", "The remaining notes are on the crystal's structure and ground state.", "In our tests on oxides, the gap in r²SCAN with a U missed measured ones by 0.5 eV on average, and was about as often too wide as too narrow.", "r²SCAN+U can choose the wrong magnetic order, or give one to a crystal that really has none."], "values": {"conductivity_W_per_m_K": 17, "conductivity_by_axis_W_per_m_K": {"a": 16, "b": 16, "c": 19}, "isotopically_pure_conductivity_W_per_m_K": 17, "conductivity_in_100_nm_grains_W_per_m_K": 7.8, "conductivity_by_axis_within_one_100_nm_grain_W_per_m_K": {"a": 7.7, "b": 7.7, "c": 8.0}, "frequency_below_which_heat_is_carried_in_100_nm_grains_cm-1": {"50%": 102, "90%": 224}, "percent_of_heat_by_the_lowest_three_branches_in_100_nm_grains": 81, "lattice_thermal_diffusivity_mm2_per_s": 5.6, "isochoric_heat_capacity_MJ_per_m3_K": 3.05, "heat_carriers": {"median_free_path_nm": 120, "median_speed_km_per_s": 3.7, "median_lifetime_ps": 24, "percent_of_heat_capacity_that_carries_half_the_heat": 0.47}, "frequency_below_which_heat_is_carried_cm-1": {"50%": 75, "90%": 143}, "percent_of_heat_by_frequency_cm-1": {"0 to 50": 23, "50 to 75": 27, "75 to 100": 20, "100 to 125": 14, "125 to 150": 6, "150 to 175": 1, "175 to 200": 1, "200 to 225": 2, "over 225": 5}, "percent_of_heat_by_branch": {"1": 39, "2": 22, "3": 31, "4": 1, "5": 1, "6": 1, "7 to 30": 6}, "modes_that_carry_the_most_heat": [{"branch": 3, "at": "q = (1/11, 0, 0)", "equivalent_wavevectors": 6, "frequency_cm-1": 51, "speed_km_per_s": 7.2, "lifetime_ps": 74, "percent_of_heat": 8.4}, {"branch": 1, "at": "q = (1/11, 0, 1/3)", "equivalent_wavevectors": 6, "frequency_cm-1": 40, "speed_km_per_s": 3.7, "lifetime_ps": 180, "percent_of_heat": 5.4}, {"branch": 3, "at": "q = (0, 0, 1/3)", "equivalent_wavevectors": 2, "frequency_cm-1": 55, "speed_km_per_s": 6.7, "lifetime_ps": 110, "percent_of_heat": 5.0}, {"branch": 1, "at": "q = (0, 1/11, 1/3)", "equivalent_wavevectors": 6, "frequency_cm-1": 39, "speed_km_per_s": 3.7, "lifetime_ps": 140, "percent_of_heat": 4.2}, {"branch": 1, "at": "q = (1/11, 0, 0)", "equivalent_wavevectors": 6, "frequency_cm-1": 27, "speed_km_per_s": 4.0, "lifetime_ps": 120, "percent_of_heat": 4.2}, {"branch": 2, "at": "q = (1/11, 0, 0)", "equivalent_wavevectors": 6, "frequency_cm-1": 29, "speed_km_per_s": 4.2, "lifetime_ps": 72, "percent_of_heat": 2.7}, {"branch": 3, "at": "q = (1/11, 0, 1/3)", "equivalent_wavevectors": 6, "frequency_cm-1": 77, "speed_km_per_s": 7.0, "lifetime_ps": 24, "percent_of_heat": 2.5}, {"branch": 3, "at": "q = (1/11, 1/11, 0)", "equivalent_wavevectors": 6, "frequency_cm-1": 87, "speed_km_per_s": 7.0, "lifetime_ps": 23, "percent_of_heat": 2.0}], "heat_capacity_weighted_anharmonic_linewidth_percent_of_frequency": 1.1, "cubic_forces_at_classical_thermal_displacements_percent_of_harmonic": 14, "four_phonon_percent_of_heat_carrying_phonons_scattering": 2, "tunnelling_percent_of_conductivity": 1}, "structure": {"cell": {"a": 5.086, "c": 13.675}, "sites": [["Ni", "3a", 0, 0, 0], ["Ni", "3a", 0, 0, 0.4973], ["Mn", "3a", 0, 0, 0.699], ["Sn", "3a", 0, 0, 0.204], ["O", "9b", 0.0331, 0.6931, 0.7674], ["O", "9b", 0.0436, 0.3721, 0.2722]], "relaxed_in": "r²SCAN+U (U = 2.4 eV on Ni and 1.7 eV on Mn)", "starting_structure": "a calculated one from the Alexandria database"}, "ground_state": {"method": "r²SCAN+U", "program": "dft", "energy_above_hull_meV_per_atom": 64, "magnetic_order": "ferrimagnetic"}, "notes_on_the_results": {"notes": ["The conductivity would be 2% higher without four-phonon scattering, and unchanged in the relaxation-time approximation.", "Our own correction for the longest sound waves, which phono3py's mesh samples poorly, gives 16% of the conductivity.", "By the fitted force constants, the lowest optical mode at Γ is 180 cm⁻¹, moving the atoms mostly along c, with 55% of its kinetic energy on Ni (48% on Ni2) and 34% on Sn; and the lowest mode of the waves that double the cell, at q = (0, 1/2, 1), is 121 cm⁻¹, with 53% of its kinetic energy on Sn, 23% on Ni (17% on Ni1) and 15% on O. A mode can be low because its atoms are heavy, so these shares needn't show which atom is held most loosely.", "A separate calculation of its harmonic spectrum, by frozen waves, found no imaginary mode at its own wavevectors."]}, "run_times": {"this_property": ["Drawing of randomly displaced supercells: 2 s on 4 vCPUs (AMD EPYC).", "r²SCAN+U single point, 146 runs (spin-polarised): from 11 s (30 atoms, 18 k-points) to 57 s (50 atoms, 50 k-points) on 16 vCPUs (AMD EPYC), summing to 45 min.", "PBEsol+U single point, 2 runs (10 atoms, spin-polarised): 9 s (98 k-points) and 18 s (432 k-points) on 4 vCPUs (AMD EPYC).", "PBEsol+U relaxation (10 atoms, 98 k-points, spin-polarised, 6 steps): 15 s on 4 vCPUs (AMD EPYC).", "PBEsol+U single point with band energies (10 atoms, 432 k-points, bands at 92 k-points, spin-polarised): 11 s on 16 vCPUs (AMD EPYC).", "PBEsol+U single point with band energies, 2 runs (10 atoms, 432 k-points, spin-polarised): 25 s (bands at 45 k-points) and 27 s (bands at 68 k-points) on 4 vCPUs (AMD EPYC).", "PBEsol+U DFPT permittivity and Born charges with their ground state (10 atoms, 6×6×6 k-mesh, further k-points of its own for the field's response, spin-polarised): 29 s on 16 vCPUs (AMD EPYC).", "phono3py and FourPhonon, phonon Boltzmann transport with three-phonon scattering and randomly sampled four-phonon processes, after a fit of force constants to given forces (10 atoms, 1,089 three-phonon q-points): 5.0 min on 16 vCPUs (AMD EPYC).", "Together these used 14 vCPU-hours."]}}